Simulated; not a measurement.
{"property": "hyperfine couplings of a paramagnetic defect, as ESR and ENDOR would see them", "host": "β-Si₃N₄", "formula": "Si3N4", "defect": "Se on a site of N", "symbol": "Se_N", "charge": -2, "spin_S": "1/2", "lies_on": "site 2 of N's 2 kinds (3 Si at a mean 1.74 Å in the crystal)", "method": "Every coupling is calculated by DFT, and not measured, in the plane-wave PAW program VASP 6.6.1 (a patched build), with the tensors as in Szász, Hornos, Marsman and Gali (Phys. Rev. B 88, 075202). Each is under its method's name: the screened hybrid HSE06; DD-PBE0, an unscreened hybrid with a share of 1/ε∞ = 0.248 of exact exchange (with ε∞ from r²SCAN in our DFT code); the meta-GGA r²SCAN; or the GGA PBEsol. With less exact exchange a trapped carrier tends to spread further. The cell has 168 sites, on r²SCAN's lattice from our DFT code, with the Γ point alone, a cutoff of 400 eV and the PAW files N, Se_GW and Si_GW. The starting structure and the spin came from an earlier search over sites, shapes and spins, in r²SCAN and HSE06 in our DFT code. HSE06 relaxed it at that spin, aiming at forces under 0.05 eV/Å. Each method was then made self-consistent at that one structure and spin, from HSE06's orbitals. The contact term includes VASP's perturbative term for the core's polarisation at N, which VASP finds with a GGA's potential in every method. It leaves out the frozen core's polarisation at Se and Si. The calculation is scalar-relativistic, with no spin–orbit coupling, and so has no g shift and no orbital term. It has no vibrations either. Nuclear spins, moments and abundances are from EasySpin's table, after Stone (IAEA INDC(NDS)-0658 and 0650).", "lab_check": "For nuclei other than transition-metal guests' own, the method passed its check against 73 measured couplings of 45 centres: HSE06's median error in a coupling's size was 7%, with 65 within 30%. DD-PBE0's was 7%, r²SCAN's 10% and PBEsol's 19%. HSE06's median error in 16 measured quadrupole couplings' sizes was 8%, and 58 of 71 centres had the point group of their source's model. Signs weren't checked, and many of the measured values were read from abstracts or from others' tables. Another 8 measured centres have no finished calculation.", "known_error": "In tests in HSE06 on a few centres, the largest coupling of the atom with the most spin changed by up to 7% in a cell twice as large (5 centres, in SiC, AlN, Si₃N₄ and HfO₂), by up to 3% with a higher cutoff and finer grids (9 centres), and by under 1% when relaxed further (10). In the first two of those tests, weaker couplings changed by up to 11% and 6%. All of those were at the Γ point. For five more centres in smaller cells of InGaZnO₄, In₂O₃ and ZnO, three of them at a mean-value point, the higher cutoff and finer grids changed none by over 4%. In narrower gaps the spin reaches further, and the errors are larger: for Se⁺ in Si, in PBEsol, 512 sites on a mesh changed the nearest Si's coupling by about 20%, and a weaker one by over a factor of two. Each PAW file was tested on a few small radicals or free ions, against all-electron X2C in PySCF in the same functional, with the coupling's operator by our own code. Each isotope below has VASP's error in a for the worst test with s-like spin, and for the worst with pure p or d spin, whose a comes from polarisation alone, where there was such a test. Those errors are percentages of the all-electron HSE06 value, and a positive one lies on the side away from zero. With p or d spin, much of r²SCAN's and PBEsol's difference from HSE06 in a is this error in the core's treatment, so b and the atoms' spins compare the functionals more fairly. The field gradients weren't tested in that way. Quadrupole couplings of B, Zn, Ga, Ge and In may be somewhat off. Searching 47 defects again, with three times the random moves, found a state that was over 0.1 eV lower at 5 of their 154 stable charges (3%), all in oxides.", "definitions": "Couplings are for H = S·A·I, with the state's whole spin S, and include the sign of the isotope's magnetic moment. The isotropic part a is the contact term. The axial part b is half of the dipolar principal value of largest size, so an axial tensor has a + 2b along its axis and a − b across it. At g = 2, 28.0 MHz splits a line by 1 mT. Vzz is the electric field gradient's principal value of largest size, and η is |Vxx − Vyy|/|Vzz|. In the methods other than HSE06, b and Vzz are from the principal values whose axes lie nearest to HSE06's. An atom's spin is the net spin, in electrons, of all the space that is nearer to it than to any other atom, so a vacancy's is shared among its neighbours. The parts by angular momentum are those within its PAW sphere, which misses much of a diffuse orbital and can take in some of a neighbour's. Places are in Å from the defect's middle. They and the axes are in the Cartesian frame of the primitive cell below. A small v is a vacancy.", "notes": ["In the search this charge was never the lowest, at any Fermi level in the gap, so it would be seen only out of equilibrium, as after light or irradiation."], "structure_in_HSE06": {"in_words": "One Se lies between the sites, with 5 Si at 2.33 to 3.00 Å and 5 N at 2.78 to 3.01 Å. A 3-fold site of N is empty, 1.99 Å from the Se.", "atoms_as_element_x_y_z_spin": ["Se 0.39 -0.90 -0.18 0.14", "Si 0.48 1.30 -1.04 0.10", "Si 0.44 1.42 1.40 0.09", "Si -1.80 -0.20 0.17 0.35"]}, "spin_on_all_atoms_by_element": {"HSE06": {"N": 0.24, "Se": 0.14, "Si": 0.62}, "DD-PBE0": {"N": 0.24, "Se": 0.14, "Si": 0.62}, "r²SCAN": {"N": 0.24, "Se": 0.13, "Si": 0.62}, "PBEsol": {"N": 0.26, "Se": 0.13, "Si": 0.61}}, "isotopes": {"⁷⁷Se": {"I": "1/2", "γ/2π_MHz/T": 8.157, "natural_abundance_percent": 7.63, "tests_on_radicals": {"with s-like spin": {"all_electron_a_in_HSE06_MHz": 1098, "VASP's_error_percent": {"HSE06": 2, "r²SCAN": -3, "PBEsol": 5}}, "with pure p spin": {"all_electron_a_in_HSE06_MHz": -26.3, "VASP's_error_percent": {"HSE06": 36, "r²SCAN": 220, "PBEsol": -86}}, "VASP's_error_in_b_in_HSE06_percent": 2}}, "²⁹Si": {"I": "1/2", "γ/2π_MHz/T": -8.465, "natural_abundance_percent": 4.6832, "tests_on_radicals": {"with s-like spin": {"all_electron_a_in_HSE06_MHz": -416, "VASP's_error_percent": {"HSE06": 1, "r²SCAN": -5, "PBEsol": 2}}, "with pure p spin": {"all_electron_a_in_HSE06_MHz": -145, "VASP's_error_percent": {"HSE06": 3, "r²SCAN": -15, "PBEsol": 8}}, "VASP's_error_in_b_in_HSE06_percent": -1}}, "¹⁴N": {"I": "1", "γ/2π_MHz/T": 3.078, "Q_barn": 0.02044, "natural_abundance_percent": 99.632, "tests_on_radicals": {"with s-like spin": {"all_electron_a_in_HSE06_MHz": 127, "VASP's_error_percent": {"HSE06": 2, "r²SCAN": 13, "PBEsol": 5}}, "with pure p spin": {"all_electron_a_in_HSE06_MHz": 26.2, "VASP's_error_percent": {"HSE06": 6, "r²SCAN": 67, "PBEsol": 22}}, "VASP's_error_in_b_in_HSE06_percent": 3}}}, "about_the_shells": "No symmetry was imposed on the runs. The approximate point group has those of the crystal's operations that keep the nearby atoms within 0.07 Å (0.2 Å in a flexible network, if its bonds match), and the main spins and their couplings within 15%, in HSE06 or on a mesh if one was run. Spins and tensors are averaged over it, since the supercell and its k-point often have less symmetry than the defect. Where they split like nuclei by more than that, the group found is too low. A shell is the nuclei of one element that lie about as far from the defect's middle and whose principal values match within about 5% of the largest, by symmetry or by chance. Its values are their mean, and its place, neighbours and axis are those of one of them. Only the defect's own atoms, those with the most spin and the most strongly coupled are given, and none that lies nearly as close to the defect's image in the next cell. The values are for one frozen structure, whose spin can be gathered on fewer atoms than ESR finds. A real centre that hops or tunnels between like distortions shows their average, and one on another of the host's sites may differ.", "approximate_point_group": "C1", "shells": [{"nucleus": "⁷⁷Se", "count": 1, "role": "the defect's own", "place_Å": "0.39 -0.90 -0.18", "from_the_nearest_atom_with_the_most_spin_Å": 2.33, "neighbours": "3 Si at 2.33 to 2.75 Å", "spin_on_each_atom": {"HSE06": 0.139, "DD-PBE0": 0.139, "r²SCAN": 0.134, "PBEsol": 0.133}, "spin_in_its_sphere_in_HSE06": {"s": 0.002, "p": 0.091, "d": 0.003}, "isotropic_a_MHz": {"HSE06": -0.58, "DD-PBE0": -5.08, "r²SCAN": 14.1, "PBEsol": -4.62}, "axial_b_MHz": {"HSE06": 81.5, "DD-PBE0": 81.7, "r²SCAN": 77.3, "PBEsol": 77.2}, "principal_values_in_HSE06_MHz": [162, -85.1, -79.1], "axis_of_b_in_HSE06": "0.98 -0.12 -0.16"}, {"nucleus": "²⁹Si", "count": 1, "role": "the one with the most spin in HSE06", "place_Å": "-1.80 -0.20 0.17", "neighbours": "3 N at 1.78 to 1.81 Å and 1 Se at 2.33 Å", "spin_on_each_atom": {"HSE06": 0.348, "DD-PBE0": 0.348, "r²SCAN": 0.351, "PBEsol": 0.313}, "spin_in_its_sphere_in_HSE06": {"s": 0.049, "p": 0.094, "d": 0.019}, "isotropic_a_MHz": {"HSE06": -445, "DD-PBE0": -444, "r²SCAN": -461, "PBEsol": -402}, "axial_b_MHz": {"HSE06": -33.8, "DD-PBE0": -33.8, "r²SCAN": -34.2, "PBEsol": -29.4}, "principal_values_in_HSE06_MHz": [-512, -416, -407], "axis_of_b_in_HSE06": "0.56 0.83 0.03"}, {"nucleus": "²⁹Si", "count": 1, "place_Å": "0.48 1.30 -1.04", "from_the_nearest_atom_with_the_most_spin_Å": 2.99, "neighbours": "3 N at 1.79 to 1.86 Å, 1 Se at 2.36 Å and 1 Si at 2.45 Å", "spin_on_each_atom": {"HSE06": 0.103, "DD-PBE0": 0.104, "r²SCAN": 0.101, "PBEsol": 0.103}, "spin_in_its_sphere_in_HSE06": {"s": 0.014, "p": 0.023, "d": 0.012}, "isotropic_a_MHz": {"HSE06": -126, "DD-PBE0": -127, "r²SCAN": -122, "PBEsol": -129}, "axial_b_MHz": {"HSE06": -10.0, "DD-PBE0": -10.0, "r²SCAN": -11.2, "PBEsol": -9.15}, "principal_values_in_HSE06_MHz": [-146, -118, -114], "axis_of_b_in_HSE06": "0.35 -0.08 0.93"}, {"nucleus": "²⁹Si", "count": 1, "place_Å": "-4.79 0.23 0.17", "from_the_nearest_atom_with_the_most_spin_Å": 3.02, "neighbours": "4 N at 1.71 to 1.74 Å", "spin_on_each_atom": {"HSE06": 0.018, "DD-PBE0": 0.017, "r²SCAN": 0.018, "PBEsol": 0.018}, "spin_in_its_sphere_in_HSE06": {"s": 0.006, "p": 0.008, "d": 0.002}, "isotropic_a_MHz": {"HSE06": -60.3, "DD-PBE0": -60.1, "r²SCAN": -63.3, "PBEsol": -63.6}, "axial_b_MHz": {"HSE06": -3.14, "DD-PBE0": -3.14, "r²SCAN": -3.23, "PBEsol": -2.84}, "principal_values_in_HSE06_MHz": [-66.5, -57.2, -57.1], "axis_of_b_in_HSE06": "0.73 0.68 0.01"}, {"nucleus": "¹⁴N", "count": 1, "place_Å": "-3.21 0.90 0.18", "from_the_nearest_atom_with_the_most_spin_Å": 1.79, "neighbours": "3 Si at 1.71 to 1.79 Å", "spin_on_each_atom": {"HSE06": 0.073, "DD-PBE0": 0.073, "r²SCAN": 0.072, "PBEsol": 0.068}, "spin_in_its_sphere_in_HSE06": {"s": 0.014, "p": 0.035}, "isotropic_a_MHz": {"HSE06": 42.0, "DD-PBE0": 42.0, "r²SCAN": 43.8, "PBEsol": 37.5}, "core's_part_of_a_in_HSE06_MHz": -1.92, "axial_b_MHz": {"HSE06": 2.98, "DD-PBE0": 2.98, "r²SCAN": 3.02, "PBEsol": 2.73}, "principal_values_in_HSE06_MHz": [47.9, 39.3, 38.7], "axis_of_b_in_HSE06": "0.97 -0.23 0.01", "quadrupole_coupling_eQVzz/h_MHz": {"HSE06": -2.37, "DD-PBE0": -2.38, "r²SCAN": -2.35, "PBEsol": -2.22}, "η_in_HSE06": 0.09}, {"nucleus": "²⁹Si", "count": 1, "place_Å": "0.44 1.42 1.40", "from_the_nearest_atom_with_the_most_spin_Å": 3.03, "neighbours": "3 N at 1.78 to 1.85 Å and 1 Si at 2.45 Å", "spin_on_each_atom": {"HSE06": 0.087, "DD-PBE0": 0.087, "r²SCAN": 0.089, "PBEsol": 0.094}, "spin_in_its_sphere_in_HSE06": {"s": -0.002, "p": 0.013, "d": 0.015}, "isotropic_a_MHz": {"HSE06": 20.1, "DD-PBE0": 20.1, "r²SCAN": 15.2, "PBEsol": -6.47}, "axial_b_MHz": {"HSE06": -8.99, "DD-PBE0": -9.03, "r²SCAN": -10.1, "PBEsol": -8.02}, "principal_values_in_HSE06_MHz": [32.2, 25.9, 2.08], "axis_of_b_in_HSE06": "-0.54 -0.01 0.84"}, {"nucleus": "²⁹Si", "count": 1, "place_Å": "2.88 0.28 -2.72", "from_the_nearest_atom_with_the_most_spin_Å": 5.53, "neighbours": "4 N at 1.69 to 1.75 Å", "spin_on_each_atom": {"HSE06": 0.005, "DD-PBE0": 0.005, "r²SCAN": 0.005, "PBEsol": 0.006}, "spin_in_its_sphere_in_HSE06": {"s": 0.002, "p": 0.002}, "isotropic_a_MHz": {"HSE06": -19.3, "DD-PBE0": -19.3, "r²SCAN": -21.4, "PBEsol": -22.7}, "axial_b_MHz": {"HSE06": -1.01, "DD-PBE0": -1.01, "r²SCAN": -1.1, "PBEsol": -1.04}, "principal_values_in_HSE06_MHz": [-21.3, -18.4, -18.2], "axis_of_b_in_HSE06": "-0.34 0.05 0.94"}, {"nucleus": "²⁹Si", "count": 1, "place_Å": "2.85 0.27 3.07", "from_the_nearest_atom_with_the_most_spin_Å": 5.51, "neighbours": "4 N at 1.70 to 1.75 Å", "spin_on_each_atom": {"HSE06": 0.004, "DD-PBE0": 0.004, "r²SCAN": 0.005, "PBEsol": 0.005}, "spin_in_its_sphere_in_HSE06": {"s": 0.002, "p": 0.002}, "isotropic_a_MHz": {"HSE06": -15.4, "DD-PBE0": -15.4, "r²SCAN": -17.8, "PBEsol": -17.3}, "axial_b_MHz": {"HSE06": -0.94, "DD-PBE0": -0.95, "r²SCAN": -1.07, "PBEsol": -0.94}, "principal_values_in_HSE06_MHz": [-17.3, -14.5, -14.4], "axis_of_b_in_HSE06": "0.35 -0.11 0.93"}], "agreement_between_methods": {"about": "Each is against HSE06. The overlap is 1 − Σ|s − s′|/Σ(|s| + |s′|) over all atoms, and is 1 where their spins are the same. The counts and the mean are over the shells above that have a principal value of 5 MHz or more in HSE06, and the mean is of the changes' sizes, in the principal value whose axis lies nearest to that of HSE06's largest. DD-PBE0 has nearly HSE06's share of exact exchange in this host, so their agreement is little test.", "DD-PBE0": {"overlap_of_the_atoms'_spins": 1.0, "shells_with_the_same_sign_of_a": "8 of 8", "same_strongest_shell": true, "mean_change_in_the_largest_principal_value_percent": 1}, "r²SCAN": {"overlap_of_the_atoms'_spins": 0.98, "shells_with_the_same_sign_of_a": "7 of 8", "same_strongest_shell": true, "mean_change_in_the_largest_principal_value_percent": 7}, "PBEsol": {"overlap_of_the_atoms'_spins": 0.95, "shells_with_the_same_sign_of_a": "7 of 8", "same_strongest_shell": true, "mean_change_in_the_largest_principal_value_percent": 19}}, "host_crystal": {"space_group": "P6_3/m", "primitive_cell_Å": ["0.0000 0.0000 -2.9061", "3.8027 -6.5865 0.0000", "-7.6055 0.0000 0.0000"], "supercell_matrix": [[0, 2, 1], [0, 1, -1], [-4, -1, 0]], "nearest_image_Å": 13.2}, "run_times": ["a rough start in PBEsol or PBEsol+U, an HSE06 relaxation, and the couplings in HSE06 and then in the three other methods, in VASP (168 atoms): 2,933 s on 16 vCPUs (AMD EPYC)."]}